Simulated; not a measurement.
{"formula": "NaAuCl6", "space_group": "C2/m", "property": "relaxed structure and formation energy", "method": {"name": "r²SCAN+rVV10", "program": "dft", "known_error": "On layered crystals in our tests, it missed measured formation enthalpies by 0.08 eV per atom and volumes by 1.9% on average. Its competing phases and elements may have used any of our builds. Put on one zero, their energies agreed within 0.13 meV per atom in nine of ten, but about one magnetic run in fifty ended in another state."}, "notes": ["The values with spin–orbit coupling rest on a further run, with no atom moved. All the others leave it out.", "The hull is built from a list of measured and predicted phases of these elements, in the same method. Most of those were relaxed by a learned potential and then loosely by DFT, which in a few left the potential's cell as it was.", "In our tests the cohesive energies of 22 transition metals missed by 0.4 eV per atom on average, and a compound carries its elements' errors in proportion.", "A label such as Cl1 counts that element's sites, in the structure's order.", "Through its 6 Cl, Na shares edges with 2 Au. Through its 4 Cl, Au shares edges with 2 Na.", "The formation energy is relative to bcc Na, fcc Au and Cl₂ molecules.", "Our list of phases has no other structure of this formula, so none was compared.", "In our tests on compounds of Rh, Ir, Pd, Pt or Au with oxygen or a halogen, the gap in r²SCAN+rVV10 was typically 30 to 50% narrower than HSE06's, which may itself be too wide."], "structure": {"cell": {"a": 6.671, "b": 9.9, "c": 7.446, "beta": 111.08}, "sites": [["Na", "2a", 0, 0, 0], ["Au", "2c", 0, 0, 0.5], ["Cl", "4i", 0.4669, 0, 0.1205], ["Cl", "8j", 0.0373, 0.1651, 0.2969]], "relaxed_in": "r²SCAN+rVV10", "before_relaxation": {"source": "a calculated one from the Alexandria database", "space_group": "C2/m", "cell": {"a": 7.186, "b": 10.749, "c": 7.604, "beta": 101.24}, "sites": [["Na", "2a", 0, 0, 0], ["Au", "2c", 0, 0, 0.5], ["Cl", "4i", 0.4401, 0, 0.1084], ["Cl", "8j", 0.0353, 0.1534, 0.2939]]}}, "values": {"formation_energy_eV_per_atom": -0.784, "energy_above_hull_meV_per_atom": 68, "cohesive_energy_eV_per_atom": 2.39, "band_gap_eV": 2.0, "gap_is_direct": false, "least_direct_gap_eV": 2.06, "density_g_per_cm3": 3.13, "volume_Å3_per_atom": 28.67, "magnetic_order": "none", "formation_energy_with_spin_orbit_eV_per_atom": -0.792, "band_gap_with_spin_orbit_eV": 2.0, "least_direct_gap_with_spin_orbit_eV": 2.05, "dimensions_of_bonding": 2, "is_polar": false, "nearest_neighbours_Å": {"Cl–Cl": 2.0, "Au–Cl": 2.3, "Na–Cl": 2.69}, "neighbours": {"Na": "6 Cl (4 at 2.69 and 2 at 2.91 Å) [NaCl₆ octahedron, angles 75 to 105°]", "Au": "4 Cl at 2.30 Å [AuCl₄ square]", "Cl1": "1 Cl at 2.00 Å and 1 Na at 2.91 Å", "Cl2": "1 Au at 2.30 Å and 1 Na at 2.69 Å"}, "shortest_distances_of_other_pairs_Å": {"Na–Au": 3.72}, "lowest_mixture_of_other_formulas": [{"formula": "NaAuCl4", "space_group": "P2_1/c", "share_of_atoms": 0.75, "formation_energy_eV_per_atom": -1.067, "structure_is_from": "Alexandria"}, {"formula": "Cl2", "space_group": "Cmce", "share_of_atoms": 0.25, "formation_energy_eV_per_atom": -0.207, "structure_is_from": "the Materials Project"}], "energy_above_that_mixture_meV_per_atom": 68}, "notes_on_the_results": {"notes": ["DFT reaches this structure both by itself and after a learned potential has taken the relaxation's first steps. No distortion of lower symmetry was looked for, except any that an order of spins or orbitals brings, so the crystal may be unstable against one.", "The strongest bonds, judged by their lengths, form layers, and the shortest contact between those is Cl–Cl at 3.53 Å.", "No moments survive from a start with parallel spins.", "The band gap is indirect, from the zone-boundary point k = (0, 1, 0.5) to a point near k = (0.19, 0.55, −0.51). The least direct gap lies at the zone-boundary point k = (0, 1, 0.5). Here k is in the reciprocal axes of the conventional cell."]}, "run_times": {"relaxation_and_ground_state": ["The learned potential PET-MAD, first guess at the structure, which DFT may not use (8 atoms): 11 s on 4 vCPUs (Intel Xeon).", "r²SCAN+rVV10 single point, 3 runs (8 atoms): from 4 s (30 k-points) to 12 s (45 k-points, spin-polarised) on 4 vCPUs (AMD EPYC), summing to 28 s.", "r²SCAN+rVV10 relaxation, 2 runs (8 atoms): 6 s (180 k-points, 2 steps) and 13 s (45 k-points, 9 steps) on 16 vCPUs (AMD EPYC).", "r²SCAN+rVV10 relaxation, 2 runs (8 atoms): 12 s (3×3×3 k-mesh, 7 steps) and 13 s (30 k-points, 6 steps) on 4 vCPUs (AMD EPYC).", "r²SCAN+rVV10 single point with band energies (8 atoms, 45 k-points, bands at 109 k-points): 6 s on 16 vCPUs (Intel Xeon).", "r²SCAN+rVV10 single point with band energies, 2 runs (8 atoms, 45 k-points): 9 s (bands at 51 k-points) and 9 s (bands at 27 k-points) on 4 vCPUs (AMD EPYC).", "r²SCAN+rVV10+SOC single point with band energies (8 atoms, 30 k-points, bands at 12 k-points): 6 s on 16 vCPUs (AMD EPYC).", "Together these used 14 vCPU-minutes."]}}